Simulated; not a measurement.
{"formula": "Sc2S3", "space_group": "Fddd", "property": "point defect", "of": {"defect": "Zn on Sc's site", "site": ["Sc", "16g", 0.125, 0.125, 0.0414]}, "method": {"name": "HSE06 supercell at one k-point, with the atoms held where r²SCAN left them after a search in PBEsol, and corrected for its size", "program": "VASP 6.6.1, with our DFT code for the band gap and the permittivities, and pydefect 0.10.1 for the correction", "known_error": "Only two deep acceptors' levels were checked, which were 0.06 and 0.13 eV deeper than measured."}, "notes": ["Charges from +1 to −1 were calculated, in a supercell of 60 atoms whose images lie 10.4 Å apart. There, at one mean-value k-point, away from Γ, VASP relaxed nine defect structures with PBEsol, and then, with r²SCAN, the best at each charge that the defect held. A relaxation stops, often at its first step in the second functional, once it is predicted to gain under 4 meV more in the first or 8 meV in the second, and that gain is counted. One that runs out of steps may have up to 50 meV left. The size correction (after Kumagai and Oba) uses a static permittivity of 19 to 20 by axis. Of two sites it is on the one that is lowest at a charge of −1, by 0.09 eV in PBEsol. Its other charges were started only there, and on another site its levels may differ.", "This Zn has no valence electron left to give once the defect's charge is −1, so at +1 the further holes are on the host's atoms, some of which may have formed a new bond. Only the nearest neighbours are listed, so longer bonds may be left out.", "The remaining notes are on the crystal's structure and ground state.", "The gap in r²SCAN is typically 20 to 30% too narrow, by our tests."], "structure": {"origin_choice": 2, "cell": {"a": 7.414, "b": 10.418, "c": 22.121}, "sites": [["Sc", "16g", 0.125, 0.125, 0.0414], ["Sc", "16g", 0.125, 0.125, 0.3775], ["S", "16e", 0.3654, 0.125, 0.125], ["S", "32h", 0.1166, 0.3702, 0.2056]], "relaxed_in": "r²SCAN", "starting_structure": "a calculated one from the Materials Project"}, "values": {"host_band_gap_eV": 1.99, "stable_charges": [1, -1], "transition_levels": [{"charges": "+1/-1", "above_valence_band_eV": 0.48, "below_conduction_band_eV": 1.51}]}, "ground_state": {"method": "r²SCAN", "program": "our DFT code", "energy_above_hull_meV_per_atom": 0, "magnetic_order": "none"}, "notes_on_the_results": {"notes": ["VASP then ran HSE06 on three of the defect's structures and on the perfect cell, with the atoms held. Those are the states that were stable in r²SCAN or might become so, and the hybrid hasn't tested any other charge. The valence-band top is the perfect cell's highest level, moved by r²SCAN's step from its k-point to the true top, and the gap of 2.0 eV is HSE06's by our DFT code.", "As the Fermi level rises through the gap, the defect's charge goes from +1 to −1. (+1/−1) lies 0.48 eV above the valence-band top and 1.51 eV below the conduction-band bottom. It takes more than one electron at once (negative U), and there the charge 0 lies 0.31 eV higher.", "Counting from the valence-band top, the study from r²SCAN's energies, in the same gap, has (+1/−1) at 0.36 eV.", "At a charge of −1, it has 4 S at 2.40 Å, where Sc had 6 S at 2.56 to 2.61 Å (of which 2 S are now 3.08 Å away), and lies 0.5 Å off the site. At a charge of +1, it has 4 S at 2.26 to 2.42 Å, where Sc had 6 S at 2.56 to 2.61 Å (of which 2 S are now 3.08 to 3.64 Å away), and lies 1.1 Å off the site, and one S atom has moved 1.0 Å towards the defect's site."]}, "run_times": {"this_property": ["Our DFT code, r²SCAN single point (20 atoms, 24 k-points): 10 s on 4 vCPUs (AMD EPYC).", "Our DFT code, HSE06 single point (20 atoms, 48 k-points): 1.7 min on 32 vCPUs (AMD EPYC).", "Our DFT code, r²SCAN single point with band energies (20 atoms, 63 k-points, bands at 4 k-points): 13 s on 4 vCPUs (AMD EPYC).", "Our DFT code, r²SCAN DFPT Γ-point phonons, permittivity and Born charges with their ground state (20 atoms, 48 k-points, further k-points of its own for the field's response): 70 s on 16 vCPUs (AMD EPYC).", "pydefect, finite-size charge corrections, 16 runs: 2 to 5 s each on 4 vCPUs (AMD EPYC), summing to 45 s.", "Its runs, timed or not, include those on the perfect crystal, and the semilocal search for the defect's structures."]}}